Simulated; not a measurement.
{"series": "Core levels of the products of the adsorption of the compounds MCl4 on bare α-Al₂O₃(0001)", "what_changes": "the central atom M", "about": "These values are gathered from the members' own records, and the series may have further members that aren't given here. A pair of members is compared in the methods that have both. The methods disagree on it if two put it in opposite orders, each by more than any stated margin, and it's otherwise too close to tell if one is within that margin. Signs are counted likewise. A percentage is null where the mean size is within the margin. Agreement between methods doesn't show that they're right.", "quantities": [{"quantity": "shift of the named atom's line from the free molecule's, in eV", "methods_and_checks": ["Plane-wave PAW DFT in VASP 6.6.1, as the difference of total energies with and without a core hole, corrected on a surface for the hole's periodic images. Each functional takes the same structure, which r²SCAN+rVV10 in our DFT code relaxed, mostly from a learned potential's proposal. Each element's binding energies are tied to one measured line, so the functionals' agreement on their size shows little, and it's their changes between members that test them. The runs have a frozen core, and on our test molecules r²SCAN's 2p shifts of Al, Si, P and S were on average 6 to 7% larger than all-electron PySCF's, by up to 0.6 eV, and some metals' were off by as large a share or more. A small shift whose initial- and final-state parts nearly cancel can be off by a larger one. A member with unlike atoms of an element gives the sort that its note names. Unless the quantity names an element, that atom can be of another element from one member to the next, as the one that binds comes first. Outside metals each face has its own zero, its vacuum level, so a change of binding energy between faces includes that of their potentials, and spectra wouldn't show it as it stands. Members can differ in their site and coverage, and their own records have the known errors."], "members": [{"member": "SiCl4", "note": "2p3/2 of Si in Cl3Si, bonded to 3 Cl, and to O of the surface; counted from free SiCl4's Si bonded to 4 Cl; its sort is unchecked against measurements", "r²SCAN": -1.29, "HSE06": -1.31, "PBEsol": -1.3}, {"member": "GeCl4", "note": "3d5/2 of Ge in Cl3Ge, bonded to 3 Cl, and to O of the surface; counted from free GeCl4's Ge bonded to 4 Cl; its own record has a doubt; its sort is unchecked against measurements. Its energy was slow to settle, probably as electrons drifted into a level that the hole pulls down, so every functional's value may include some or all of that transfer.", "r²SCAN": -1.31, "HSE06": -1.26, "PBEsol": -1.32}], "agreement": {"margin": 0.1, "all methods": {"on_each_member's_sign": {"agree": 2, "disagree": 0}, "on_each_pair's_order": {"agree": 0, "disagree": 0, "too_close_to_tell": 1}}, "HSE06 against r²SCAN": {"on_each_member's_sign": {"agree": 2, "disagree": 0}, "on_each_pair's_order": {"agree": 0, "disagree": 0, "too_close_to_tell": 1}, "mean_difference": 0.015, "mean_absolute_difference_as_percent_of_the_mean_size": 2.7, "mean_absolute_difference_in_changes_between_members_as_percent_of_their_mean_size": null}, "PBEsol against r²SCAN": {"on_each_member's_sign": {"agree": 2, "disagree": 0}, "on_each_pair's_order": {"agree": 0, "disagree": 0, "too_close_to_tell": 1}, "mean_difference": -0.01, "mean_absolute_difference_as_percent_of_the_mean_size": 0.8, "mean_absolute_difference_in_changes_between_members_as_percent_of_their_mean_size": null}}}, {"quantity": "Cl 2p3/2 binding energy from the clean face's vacuum level, in eV", "methods_and_checks": ["Plane-wave PAW DFT in VASP 6.6.1, as the difference of total energies with and without a core hole, corrected on a surface for the hole's periodic images. Each functional takes the same structure, which r²SCAN+rVV10 in our DFT code relaxed, mostly from a learned potential's proposal. Each element's binding energies are tied to one measured line, so the functionals' agreement on their size shows little, and it's their changes between members that test them. The runs have a frozen core, and on our test molecules r²SCAN's 2p shifts of Al, Si, P and S were on average 6 to 7% larger than all-electron PySCF's, by up to 0.6 eV, and some metals' were off by as large a share or more. A small shift whose initial- and final-state parts nearly cancel can be off by a larger one. A member with unlike atoms of an element gives the sort that its note names. Unless the quantity names an element, that atom can be of another element from one member to the next, as the one that binds comes first. Outside metals each face has its own zero, its vacuum level, so a change of binding energy between faces includes that of their potentials, and spectra wouldn't show it as it stands. Members can differ in their site and coverage, and their own records have the known errors."], "members": [{"member": "SiCl4", "note": "2p3/2 of Cl in Cl3Si, bonded to Si, and to Al of the surface; its sort is unchecked against measurements", "r²SCAN": 205.86, "HSE06": 205.85, "PBEsol": 205.82}, {"member": "GeCl4", "note": "2p3/2 of Cl in Cl3Ge, bonded to Ge, and to Al of the surface; its sort is unchecked against measurements", "r²SCAN": 205.74, "HSE06": 205.75, "PBEsol": 205.69}, {"member": "SnCl4", "note": "2p3/2 of Cl in Cl3Sn, bonded to Sn, and to Al of the surface; its own record has a doubt; its sort is unchecked against measurements. Its energy was slow to settle, probably as electrons drifted into a level that the hole pulls down, so every functional's value may include some or all of that transfer.", "HSE06": 205.8, "PBEsol": 205.65}]}, {"quantity": "shift from the substrate's own line, of a surface atom that the species has changed, in eV", "methods_and_checks": ["Plane-wave PAW DFT in VASP 6.6.1, as the difference of total energies with and without a core hole, corrected on a surface for the hole's periodic images. Each functional takes the same structure, which r²SCAN+rVV10 in our DFT code relaxed, mostly from a learned potential's proposal. Each element's binding energies are tied to one measured line, so the functionals' agreement on their size shows little, and it's their changes between members that test them. The runs have a frozen core, and on our test molecules r²SCAN's 2p shifts of Al, Si, P and S were on average 6 to 7% larger than all-electron PySCF's, by up to 0.6 eV, and some metals' were off by as large a share or more. A small shift whose initial- and final-state parts nearly cancel can be off by a larger one. A member with unlike atoms of an element gives the sort that its note names. Unless the quantity names an element, that atom can be of another element from one member to the next, as the one that binds comes first. Outside metals each face has its own zero, its vacuum level, so a change of binding energy between faces includes that of their potentials, and spectra wouldn't show it as it stands. Members can differ in their site and coverage, and their own records have the known errors."], "members": [{"member": "SiCl4", "note": "1s of surface O bonded to 2 Al, and to Si of the species; its sort is unchecked against measurements", "r²SCAN": 2.16, "HSE06": 2.17, "PBEsol": 2.05}, {"member": "GeCl4", "note": "1s of surface O bonded to 2 Al, and to Ge of the species; its sort is unchecked against measurements", "r²SCAN": 1.97, "HSE06": 2.01, "PBEsol": 1.89}, {"member": "SnCl4", "note": "1s of surface O bonded to 3 Al, and to Sn of the species; its sort is unchecked against measurements", "r²SCAN": 1.59, "HSE06": 1.64, "PBEsol": 1.52}], "agreement": {"margin": 0.1, "all methods": {"on_each_member's_sign": {"agree": 3, "disagree": 0}, "on_each_pair's_order": {"agree": 3, "disagree": 0}}, "HSE06 against r²SCAN": {"on_each_member's_sign": {"agree": 3, "disagree": 0}, "on_each_pair's_order": {"agree": 3, "disagree": 0}, "mean_difference": 0.0333, "mean_absolute_difference_as_percent_of_the_mean_size": 1.7, "mean_absolute_difference_in_changes_between_members_as_percent_of_their_mean_size": 7.0}, "PBEsol against r²SCAN": {"on_each_member's_sign": {"agree": 3, "disagree": 0}, "on_each_pair's_order": {"agree": 3, "disagree": 0}, "mean_difference": -0.0867, "mean_absolute_difference_as_percent_of_the_mean_size": 4.5, "mean_absolute_difference_in_changes_between_members_as_percent_of_their_mean_size": 7.0}}}]}